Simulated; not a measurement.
{"material": "amorphous Ti₅₉Ba₄₁ oxide", "nominal_atomic_percent": {"Ba": 15.83, "O": 61.39, "Ti": 22.78}, "how_its_cells_were_made": "The learned potential PET-MAD-S 1.6 cooled 6 melts of about 101 atoms (starting temperature 3600 to 4300 K) at 80 to 94 K/ps, with its pressure corrected to DFT's, to 45% of their starting temperature, and then to 300 K in a few ps. VASP, in r²SCAN+rVV10 without spin, then relaxed each glass's atoms and volume at 0 K. Springs kept the hot anions from pairing. So fast a quench leaves more disorder than a real glass has, and the composition may really crystallise or unmix.", "cell": "Number 1 of 6. One cell's values scatter about the glass's.", "atoms_in_the_cell": {"Ba": 16, "O": 62, "Ti": 23}, "structure": {"method": "A learned potential's quench, last relaxed in r²SCAN+rVV10 by our DFT code.", "cubic_cell_side_angstrom": 11.576, "positions_angstrom": {"Ba": [[1.49, 9.64, 9.27], [3.12, 10.02, 4.61], [0.12, 4.82, 9.58], [10.38, 3.11, 1.55], [7.4, 8.56, 3.4], [10.88, 10.19, 1.2], [8.41, 10.64, 8.91], [10.53, 9.85, 5.94], [4.29, 5.86, 1.9], [2.65, 1.45, 0.81], [6.44, 8.01, 11.22], [6.5, 4.64, 8.74], [9.25, 2.35, 6.15], [11.44, 6.9, 3.89], [4.93, 2.32, 4.34], [5.36, 8.56, 7.56]], "O": [[5.33, 4.18, 6.14], [1.76, 2.59, 10.04], [9.23, 10.4, 3.63], [2.15, 7.45, 2.17], [0.98, 0.43, 8.23], [10.03, 0.91, 9.14], [8.89, 6.88, 10.81], [1.4, 8.15, 5.82], [5.3, 0.69, 6.31], [9.27, 6.02, 7.92], [1.03, 2.2, 2.68], [5.2, 6.7, 9.37], [6.04, 9.77, 5.21], [1.09, 8.32, 0.1], [10.44, 4.99, 5.67], [9.36, 5.21, 2.53], [9.92, 7.9, 1.93], [7.3, 1.04, 4.33], [10.67, 2.75, 10.62], [5.24, 2.49, 9.35], [0.95, 5.05, 2.32], [10.11, 1.47, 3.68], [2.79, 7.39, 8.35], [2.13, 5.75, 11.2], [8.05, 3.42, 11.3], [6.8, 10.88, 2.18], [10.99, 5.8, 0.37], [0.27, 3.03, 7.49], [8.89, 0.78, 1.36], [4.18, 0.16, 2.85], [7.62, 8.24, 8.85], [0.94, 2.98, 5.05], [3.75, 7.8, 11.17], [5.41, 1.77, 0.41], [7.95, 4.78, 4.89], [8.42, 9.94, 11.57], [5.46, 4.66, 11.52], [9.23, 7.52, 5.25], [8.54, 3.1, 8.52], [3.06, 10.47, 0.73], [4.63, 8.89, 2.08], [3.42, 4.62, 9.02], [3.34, 3.71, 2.93], [7.44, 6.5, 1.64], [10.42, 8.74, 8.71], [0.62, 10.89, 3.47], [3.38, 10.4, 7.34], [6.92, 6.52, 6.6], [4.09, 6.85, 5.9], [5.7, 10.81, 11.44], [0.54, 0.17, 11.01], [6.73, 3.66, 2.38], [3.65, 0.68, 9.72], [7.52, 0.92, 10.45], [11.28, 0.73, 5.88], [1.75, 5.37, 5.01], [1.04, 5.71, 7.4], [6.0, 6.1, 3.76], [2.11, 0.77, 5.21], [8.29, 11.24, 6.49], [3.09, 1.99, 7.46], [5.74, 11.23, 8.7]], "Ti": [[8.68, 0.43, 3.2], [0.19, 1.33, 9.75], [3.35, 2.78, 9.1], [7.56, 5.12, 3.08], [2.28, 6.76, 6.47], [1.69, 3.87, 3.47], [9.3, 6.51, 1.06], [7.54, 11.35, 0.49], [4.91, 10.65, 1.67], [4.19, 0.29, 7.78], [3.5, 6.39, 9.7], [5.61, 5.78, 5.56], [1.19, 1.48, 6.74], [8.77, 6.05, 6.1], [8.94, 2.26, 9.98], [0.48, 4.43, 6.2], [2.84, 8.69, 0.88], [6.75, 11.36, 5.61], [1.05, 6.49, 0.81], [5.47, 0.8, 10.22], [6.41, 3.33, 0.53], [9.19, 7.46, 9.08], [0.52, 0.97, 4.09]]}}, "density": {"method": "The volume that VASP's r²SCAN+rVV10 gave after the learned potential's quench.", "known_error": "It was 4% from the measured density (root mean square) in 45 oxide glasses and dense films.", "g_per_cm3": 4.59}, "thermal_conductivity": {"method": "Calculated by the harmonic theory of Allen and Feldman, in r²SCAN+rVV10 without spin, by our plane-wave PAW DFT code. That relaxed the cell's atoms again at its volume, to 0.003 eV/Å, and found its force constants by perturbation theory, at 500 eV and Γ. They were interpolated to 4×4×4 wavevectors, with the long-ranged forces of the Born charges. A mode's diffusivity sums its couplings to the others by the heat flux, and we gave that sum's delta function a Gaussian's standard deviation of 0.98 meV, which is four spacings of the lower half of the modes. The modes have Bose–Einstein statistics, and the structure is frozen at every temperature. Anharmonicity, the long free paths of sound waves, any electrons' heat and a film's interfaces are left out.", "known_error": "It usually reads low, and it failed its check on films. For about 55 bulk oxide glasses at room temperature, it gave a median 0.8 of the measured value, and 0.65 to 1.1 for eight in ten. About a quarter of those were measured as diffusivities, which we multiplied by our own heat capacities. For 19 oxide and nitride films the median was 0.8 too, but that range was 0.5 to 1.6, and it predicted the changes between one laboratory's films no better than assuming none. In–Zn and In–Ga–Zn oxides read 0.45 to 0.75, and no oxide of Hf or Zr could be checked. Other temperatures are nearly unchecked, and the cold values can be much lower still, as Si₃N₄'s was at 100 K.", "at_300_k_w_per_m_k": 0.61, "along_x_y_and_z_at_300_k_w_per_m_k": [0.647, 0.525, 0.659], "by_temperature_w_per_m_k": {"100 K": 0.331, "150 K": 0.436, "200 K": 0.513, "250 K": 0.569, "300 K": 0.61, "400 K": 0.663, "500 K": 0.694, "600 K": 0.712}}, "dielectric_response": {"method": "Perturbation theory in r²SCAN+rVV10 by our DFT code, on a shifted 2×2×2 mesh, with the ions' part from the harmonic modes at Γ. One soft mode can dominate that part in a cell.", "known_error": "These weren't themselves checked against measurements. In 356 oxide cells both constants were a median 2% above those of a method in VASP, whose static constant erred by about 25% against measured oxides. That one was 1.6 to 1.8 times too high for five of nine films with much La or Zr, and only 0.4 to 0.6 of the four highest measured constants, those of Nb₂O₅, SrTa₂O₆, LaLuO₃ and a bismuth borate.", "electronic_dielectric_constant": 3.96, "static_dielectric_constant": 17.4, "mean_born_charges_e": {"Ba": 2.82, "O": -2.3, "Ti": 4.24}}, "run_times": ["r²SCAN+rVV10 relaxation, perturbation theory with a field and Allen–Feldman sums in our DFT code (101 atoms): 768 s on 16 vCPUs (AMD EPYC)."]}